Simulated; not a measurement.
{"fragment": "(CH3)3CNH", "formula": "C4H10N", "face": "ε-TaN(10-11)", "about": "Part of a network of reactions for the thermal atomic layer deposition of TaN on itself. The slab was cut from the crystal at rev-vdW-DF2's lattice (a = 5.210, c = 2.913 Å), and is 9.2 Å thick, with its lowest 58% of atoms held and N outermost. In rev-vdW-DF2 it had the lowest surface energy of 12 endings with the film's own formula, of 4 low-index faces that aren't polar, each in its smallest cell. In rev-vdW-DF2's tests of this slab with Cl, CO and an adatom, a finer k-mesh than the energies' moved an energy of adsorption by up to 0.02 eV (0.7%), a wider cell (where the site was the same) by 0.006 eV (0.3%), and more held layers by 0.03 eV (1.1%), where the percentages are of those energies' mean size. Vibrations are taken on a rigid slab, so by the reduced mass the stretch of a bond to one of its N, other than H's, can be a quarter or more too low. The film is taken to be this form of the crystal, though it may grow in another, or be amorphous.", "method": "Plane-wave PAW DFT. rev-vdW-DF2 made the structures and vibrations, from starts that learned potentials proposed, and r²SCAN+rVV10, optB88-vdW and RPBE are single points on those structures. optB88-vdW is close kin to rev-vdW-DF2, so their agreement shows little, and RPBE has no dispersion, so it binds large fragments too weakly. A star marks what is adsorbed. Each fragment is alone in its cell on a clean face, where a film that grows is crowded and rough. Energies are electronic, with no zero-point energy unless they say so. The slab is Ta48N48, with its lowest 56 atoms held, in a cell of 1.12 nm² by 27.5 Å, with a dipole correction. Its k-mesh is 2×2 shifted for structures and 3×3 shifted for energies, which are extrapolated from a Gaussian smearing of 0.2 eV. Each energy had a search for lower electronic states. rev-vdW-DF2's also tested for a magnet, and the other methods have spin only where it found one. Free molecules and solids were relaxed in rev-vdW-DF2 too, in cells and meshes of their own, and each method has one cutoff for them and the slab. Atoms count as bonded within 1.22 times the sum of their covalent radii plus 0.1 Å, and hollows of different stacking aren't told apart. Wavenumbers are with the slab held still, so by the reduced mass the stretch of a bond to one of its atoms is too low, by up to about half where that atom is much the lighter.", "search": "The learned potential PET-MAD relaxed 112 starts, which were made by docking it at random sites. It then tried 96 changes to the lowest. Another learned potential relaxed 144 more starts. DFT relaxed 5 of the proposed structures.", "known_errors": ["Against 9 binding energies of H, O and small molecules on Ru, Rh and Ir, derived from measurements, the mean absolute error was 0.33 eV (29% of the mean size) in rev-vdW-DF2, 0.49 (43%) in r²SCAN+rVV10, 0.33 (29%) in optB88-vdW and 0.29 (25%) in RPBE. In rev-vdW-DF2, all of them were too strong. RPBE's error is mostly that of NH₃ and two alkanes, which it binds too weakly or not at all. In rev-vdW-DF2, 7 differences between them of over 0.2 eV (0.61 on average) were 25% off, and 100% had the right sign. So rev-vdW-DF2 missed our pass mark (0.2 eV and 25%, with differences under 50% off and 85% right in sign). Trends between faces are barely tested. No measured case had a halogen, a precursor or a large ligand, or was on Mo or a compound.", "A random 75 early fragments were searched again, about three times as hard and from another seed. In rev-vdW-DF2 that found a state over 0.1 eV lower (3% of a mean formation energy) in 6 of them, by at most 0.8 eV. The larger ones among them had had about 50 to 65 starts on PET-MAD, where later ones have 112."], "formation_energy_eV": {"reaction": "4 CH4(g) + NH3(g) → (CH3)3CNH* + 4.5 H2(g)", "rev-vdW-DF2": 0.51, "r²SCAN+rVV10": 0.66, "optB88-vdW": 0.36, "RPBE": 2.32, "range": "1.96 eV, 204% of their mean size (0.30 eV without RPBE)", "signs": "agree"}, "in_rev-vdW-DF2": {"bonded": "N to 2 Ta", "bonds_to_the_slab_Å": {"N14–Ta(s)": [2.12, 2.51]}, "own_bonds_Å": {"C1–C5": 1.53, "C5–C6": 1.54, "C5–C10": 1.53, "C5–N14": 1.5}, "bader_charge_e": -0.53, "bader_charges_e": {"C1": 0.01, "C5": 0.34, "C6": 0.02, "C10": 0.0, "N14": -1.22}, "work_function_eV": {"clean": 4.28, "with_it": 3.79}, "d_band_centre_of_the_bonded_atoms_when_clean_eV": 0.88, "largest_move_of_a_slab_atom_Å": 0.15, "wavenumbers_cm-1": "45 65 76 150 178 233 239 286 296 352 364 452 480 556 729 760 886 897 911 929 1003 1015 1164 1166 1207 1319 1345 1349 1374 1399 1418 1428 1444 1449 1454 2866 2924 2933 2961 2995 3000 3004 3004 3013 3312", "structure_Å": "C1 0.00 0.00 2.40; H2 0.57 -0.61 1.66; H3 0.21 -0.42 3.39; H4 -1.08 -0.12 2.19; C5 0.44 1.47 2.31; C6 -0.29 2.28 3.39; H7 -0.04 1.90 4.40; H8 -1.38 2.21 3.26; H9 0.01 3.34 3.34; C10 1.95 1.56 2.52; H11 2.22 1.15 3.51; H12 2.50 0.98 1.77; H13 2.29 2.61 2.48; N14 0.05 2.07 0.99; H15 -0.86 2.53 1.13; Ta(s) -1.00 0.63 -0.79; Ta(s) 1.15 3.13 -0.48"}, "run_times": ["a search for a fragment's poses with the learned potential PET-MAD (111 atoms): 601 s on 16 vCPUs (AMD EPYC).", "relaxations with a learned potential, and not DFT (111 atoms): 25 s on one shared H100.", "rev-vdW-DF2 relaxation of a slab, 6 runs (96 to 111 atoms): 72 to 805 s each on 16 vCPUs (AMD EPYC, Intel Xeon).", "rev-vdW-DF2 single point on a slab, with a search for lower electronic states, 3 runs (96 to 111 atoms): 88 to 750 s each on 16 vCPUs (AMD EPYC, Intel Xeon).", "r²SCAN+rVV10 single point on a slab, with a search for lower electronic states, 2 runs (96 to 111 atoms): 280 to 300 s each on 16 vCPUs (AMD EPYC).", "optB88-vdW single point on a slab, with a search for lower electronic states, 2 runs (96 to 111 atoms): 127 to 181 s each on 16 vCPUs (AMD EPYC, Intel Xeon).", "RPBE single point on a slab, with a search for lower electronic states, 2 runs (96 to 111 atoms): 103 to 165 s each on 16 vCPUs (AMD EPYC, Intel Xeon).", "rev-vdW-DF2 force constants of an adsorbate by finite differences in the DFT code, 3 runs (111 atoms): 826 to 2,888 s each on 16 vCPUs (AMD EPYC, Intel Xeon)."]}